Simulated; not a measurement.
{"formula": "Y6NiIn2", "space_group": "P-62m", "property": "magnetic moments under pressure", "method": {"name": "r²SCAN, from cells of slightly less and more volume with the shape and atoms relaxed, at 0 K", "program": "dft", "known_error": "In our tests of r²SCAN on three strongly magnetic metals, the net moment's fall with pressure was within 12% of the measured one in two of them, but three times too small in YFe₂, and in 29 crystals whose d ln m/d ln V was 1 or more, another meta-GGA found no magnetic order in half, and typically differed by a factor of two in the rest."}, "notes": ["The remaining notes are on the crystal's structure and ground state.", "r²SCAN can give a metal moments that are too large, or that the real one lacks, and can choose the wrong order."], "structure": {"cell": {"a": 8.721, "c": 3.792}, "sites": [["Y", "3f", 0.4032, 0, 0], ["Y", "3g", 0.7629, 0, 0.5], ["Ni", "1a", 0, 0, 0], ["In", "2d", "1/3", "2/3", 0.5]], "relaxed_in": "r²SCAN", "starting_structure": "a calculated one from the Alexandria database"}, "values": {"log_moment_slope_with_log_volume": null, "hydrostatic_bulk_modulus_GPa": null}, "ground_state": {"method": "r²SCAN", "program": "dft", "energy_above_hull_meV_per_atom": 16, "magnetic_order": "ferromagnetic"}, "notes_on_the_results": {"notes": ["The moments end in another state, even with no strain, so the numbers that follow may be far off, and don't count as results. With 2% less and more volume (steps of 0.02 in ln V), and the shape and atoms relaxed, in the same magnetic order, the pressure changes by +1.18 and −1.10 GPa, which is a bulk modulus of 57.1 GPa. Each 1% of volume changes a by 0.32% and c by 0.36%. The integral of the spin density's size, which is 0.47 μB per atom, changes by +0.13% when squeezed and by −0.19% when stretched, but some spins turn over, so no slope is given."]}, "run_times": {"this_property": ["r²SCAN relaxation in a fixed cell, 5 runs (9 atoms, 468 k-points, spin-polarised): from 19 s (1 step) to 36 s (3 steps) on 16 vCPUs (AMD EPYC), summing to 2.2 min."]}}